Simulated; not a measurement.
{"material": "amorphous SiO₂/largely crystalline HfO₂ with an oxide layer of 75% Ce and 25% Tc", "family": "dipole layers between amorphous silica and largely crystalline hafnia", "design": {"dopant": "Ce", "codopant": "Tc", "share": 25}, "added_cations_1e14_per_cm2": {"Ce": 5.44, "Tc": 1.81}, "method": "Learned potentials made this structure. NEP89 quenched the two films, and PET-MAD relaxed them, and then, with every mass set to 25 u, melted the middle of the stack at 5000 K, held it at 3200 K for 4.5 ps, cooled it to 1400 K in 9 ps and then to 100 K, and relaxed it. r²SCAN at 500 eV (PAW, Γ point, dipole correction) then relaxed it for up to 12 steps, towards 0.12 eV/Å. Atoms tagged 0 stayed where the potentials put them, and those tagged 2 moved as one body. The undoped stacks' and crystalline oxides' values were calculated beforehand in the DFT code, with the same PAW files. A threshold shift is the vacuum step of a blank, which is the same stack with a layer of HfO₂, less this stack's. In trials with Tc alone, no chain of bonds joined the silica to the hafnia in 8 of 11 cells. The shift of such a cell is that of two separate faces with the oxide between them, and not of a bonded gate stack.", "check_against_measurements": "This method missed its check: for six elements, differences between mean shifts were 0.32 V off, where 0.25 was allowed and predicting no change gives 0.44. That supports a large change's direction, and not its size. The other quantities are unchecked. No measured shift was compared for Ce. No measured shift was compared for Tc.", "limits": "There is no silicon channel, gate metal or fixed charge, and the layer was put at the interface by hand. The potentials have no explicit long-range electrostatics. PET-MAD's energies favour large dipoles more than r²SCAN's do, so it probably exaggerates differences between layers. The slab's free faces can set its gap. The melt's height is fixed by an assumed volume for each oxide, which the added thickness mostly repeats.", "note": "This is one small glass. Its step scatters from glass to glass by 0.6 to 1.2 V, depending on the layer, so only the mean of many is a prediction. A state's shares are as the DFT code divides it among the atoms, and another division would give other shares.", "zero_of_the_shifts": "The blank only adds HfO₂ to HfO₂, which should shift nothing, yet its vacuum step lies 0.26 ± 0.05 V from that of the stack with no layer, for an unknown cause. So the zero of these shifts is unsure by about that much, and those from the blank were mostly more negative than the measured ones.", "threshold_shift_of_all_cells_V": {"mean": -0.52, "standard_error": 0.061, "cells": 114, "mean_from_the_stack_with_no_layer": -0.253}, "r2SCAN": {"vacuum_step_hafnia_less_silica_eV": -1.522, "slab_gap_eV": 1.241, "highest_filled_state_shares": {"O": 0.87, "Si": 0.01, "Hf": 0.01, "Ce": 0.12, "Tc": 0.0}, "lowest_empty_state_shares": {"O": 0.45, "Si": 0.0, "Hf": 0.02, "Ce": 0.03, "Tc": 0.49}, "threshold_shift_V": -0.155, "largest_force_left_eV_per_angstrom": 0.391, "dopants": {"Ce": {"effective_coordination_number": 4.32, "oxygen_bond_angstrom": 2.176, "share_of_its_oxygens_on_Si": 0.29, "share_of_its_oxygens_on_Hf": 0.43}, "Tc": {"effective_coordination_number": 4.78, "oxygen_bond_angstrom": 1.799, "share_of_its_oxygens_on_Si": 0.0, "share_of_its_oxygens_on_Hf": 0.64}}, "Si_O_Si_bridges": 45, "oxygens_on_one_Si": 6, "O_O_bonds": 0}, "structure_from_the_learned_potentials": {"cell_angstrom": [10.5, 10.5, 30.0], "elements": "O O O O Si O O Si Si Si O O Si O O O O Si Si O O O O O Si Si O Si O O O O O Si Si Si O Si Si Si Si O O O O O O Si O O O O O O O O O O Si Si Si O O Si O O Si O O O Si O O O Hf O O Hf O O O Hf O O Hf O Hf Hf O O O O Hf Hf Hf O O O Hf Hf O O O O O O O Hf Hf Hf Hf O O Hf Hf O O O O Hf O O Hf Hf O Hf O Hf O O O Hf O O O O O O Hf O O O O O O Ce O O O O O O Tc O O O Ce O O O Tc O O O O O Ce Ce Ce O Ce", "tags": "010010111110011101101110100110101000000001110010011010100001000001101110212112121222212221121112211222222211111112221111121121121212121222221211111111111111111111111111111", "positions_angstrom": [[6.782, 2.084, 7.321], [0.5, 6.681, 10.419], [2.41, 1.189, 8.118], [6.141, 0.869, 5.081], [4.359, 6.184, 13.19], [6.708, 7.78, 6.35], [6.606, 7.636, 9.94], [9.816, 0.314, 11.675], [10.27, 5.367, 9.662], [7.088, 9.996, 13.05], [2.23, 3.257, 12.011], [4.824, 8.987, 5.202], [7.979, 6.825, 6.768], [4.742, 2.166, 11.785], [4.832, 5.98, 9.741], [8.683, 5.729, 9.919], [10.348, 5.186, 8.003], [2.505, 0.412, 9.527], [8.152, 7.268, 9.63], [9.706, 1.882, 7.724], [1.576, 1.437, 10.338], [7.264, 8.426, 13.336], [3.813, 8.872, 15.916], [5.014, 4.557, 7.518], [5.21, 0.844, 10.942], [10.426, 5.354, 6.388], [1.465, 5.712, 5.936], [0.918, 2.647, 11.172], [2.06, 9.39, 9.194], [2.702, 5.34, 8.214], [0.248, 3.927, 10.373], [10.083, 3.88, 5.831], [7.783, 4.671, 14.717], [9.359, 0.531, 8.558], [7.016, 2.098, 5.708], [4.957, 0.007, 5.809], [5.346, 5.989, 5.26], [6.513, 0.741, 8.178], [1.21, 9.049, 7.842], [5.143, 7.518, 5.869], [9.977, 2.309, 6.177], [8.961, 8.29, 10.55], [0.25, 9.426, 11.74], [8.439, 6.75, 16.267], [9.336, 6.486, 5.892], [7.905, 10.429, 8.197], [3.874, 0.199, 10.322], [2.366, 6.455, 7.087], [0.948, 1.643, 5.842], [5.989, 10.304, 11.869], [6.115, 1.23, 9.658], [7.331, 5.355, 6.957], [9.464, 4.626, 17.619], [8.602, 1.874, 5.368], [3.819, 3.689, 9.894], [1.222, 7.476, 7.632], [6.362, 3.542, 5.308], [3.753, 7.246, 6.732], [2.174, 0.802, 6.522], [5.701, 6.688, 10.904], [5.979, 4.816, 6.238], [10.334, 9.829, 8.117], [5.356, 10.391, 7.407], [4.13, 4.898, 8.835], [1.809, 9.721, 6.494], [4.552, 7.231, 11.954], [3.812, 3.456, 11.5], [3.577, 0.885, 5.702], [9.414, 0.738, 10.146], [6.704, 5.849, 11.839], [10.243, 7.831, 11.449], [8.545, 7.534, 8.087], [7.723, 5.573, 23.092], [0.639, 1.797, 19.469], [2.471, 6.692, 23.389], [4.001, 7.079, 19.166], [0.991, 4.399, 19.145], [9.473, 1.44, 23.39], [2.532, 1.731, 21.194], [7.72, 8.099, 22.9], [9.43, 0.743, 18.084], [4.221, 4.108, 24.489], [4.213, 2.852, 22.906], [5.971, 8.065, 24.852], [2.47, 1.443, 23.39], [8.92, 7.578, 18.779], [5.973, 6.691, 23.384], [4.22, 9.357, 24.487], [2.474, 5.258, 24.919], [5.487, 6.341, 14.35], [5.637, 2.713, 16.716], [0.718, 8.098, 22.903], [7.725, 8.337, 20.672], [2.498, 5.738, 19.695], [4.263, 3.16, 20.856], [5.974, 5.256, 24.912], [0.719, 2.849, 22.908], [9.577, 9.447, 21.027], [6.038, 0.604, 19.525], [5.972, 1.441, 23.389], [9.472, 2.813, 24.86], [2.469, 8.065, 24.858], [5.971, 0.005, 24.915], [2.472, 0.007, 24.916], [4.221, 0.326, 23.096], [7.721, 2.849, 22.904], [9.353, 1.594, 21.157], [0.813, 3.202, 20.864], [7.599, 3.356, 20.752], [0.792, 8.306, 20.786], [4.269, 8.488, 20.722], [5.959, 7.014, 21.191], [8.783, 2.453, 16.391], [0.721, 9.354, 24.487], [7.722, 9.353, 24.485], [9.472, 0.004, 24.917], [5.802, 5.61, 17.344], [2.485, 6.96, 21.303], [2.474, 9.476, 20.963], [3.856, 3.147, 17.382], [9.452, 6.922, 21.206], [7.722, 0.324, 23.098], [5.785, 5.864, 19.402], [2.557, 0.604, 19.468], [9.47, 8.062, 24.855], [9.687, 5.667, 19.364], [2.423, 1.691, 17.644], [7.723, 4.107, 24.485], [4.33, 1.951, 19.239], [9.47, 5.256, 24.914], [3.072, 4.879, 16.588], [0.722, 4.105, 24.492], [2.519, 4.306, 21.179], [5.97, 2.816, 24.857], [3.016, 6.248, 14.105], [0.722, 0.322, 23.097], [0.723, 5.571, 23.098], [2.47, 2.816, 24.862], [9.473, 6.69, 23.385], [4.213, 8.101, 22.902], [9.542, 4.18, 20.852], [4.22, 5.575, 23.097], [3.494, 2.532, 15.33], [0.907, 6.949, 19.27], [6.266, 8.234, 16.494], [2.423, 4.051, 14.529], [5.998, 9.555, 20.985], [4.202, 9.948, 19.239], [6.093, 0.216, 17.528], [7.666, 5.09, 19.406], [7.297, 2.309, 19.159], [7.907, 10.156, 19.613], [7.841, 8.008, 17.272], [10.487, 1.76, 12.178], [4.081, 4.468, 19.129], [0.669, 3.513, 15.329], [5.065, 0.278, 15.89], [6.478, 0.22, 14.374], [0.716, 9.88, 19.316], [4.249, 4.642, 12.525], [9.676, 0.408, 19.726], [9.837, 7.026, 12.776], [8.506, 0.141, 12.59], [5.938, 1.809, 21.294], [5.853, 4.389, 20.971], [8.599, 9.408, 16.803], [7.851, 6.39, 13.652], [0.124, 2.778, 17.233], [4.313, 6.942, 16.239], [6.64, 7.78, 18.909], [7.445, 3.989, 16.761]]}, "structure_after_r2SCAN": {"cell_angstrom": [10.5, 10.5, 30.0], "elements": "O O O O Si O O Si Si Si O O Si O O O O Si Si O O O O O Si Si O Si O O O O O Si Si Si O Si Si Si Si O O O O O O Si O O O O O O O O O O Si Si Si O O Si O O Si O O O Si O O O Hf O O Hf O O O Hf O O Hf O Hf Hf O O O O Hf Hf Hf O O O Hf Hf O O O O O O O Hf Hf Hf Hf O O Hf Hf O O O O Hf O O Hf Hf O Hf O Hf O O O Hf O O O O O O Hf O O O O O O Ce O O O O O O Tc O O O Ce O O O Tc O O O O O Ce Ce Ce O Ce", "tags": "010010111110011101101110100110101000000001110010011010100001000001101110212112121222212221121112211222222211111112221111121121121212121222221211111111111111111111111111111", "positions_angstrom": [[6.782, 2.084, 7.321], [0.536, 6.674, 10.389], [2.41, 1.189, 8.118], [6.141, 0.869, 5.081], [4.354, 6.385, 13.058], [6.708, 7.78, 6.35], [6.644, 7.703, 9.893], [9.853, 0.309, 11.662], [10.272, 5.372, 9.646], [7.101, 10.027, 12.967], [2.166, 3.34, 11.986], [4.824, 8.987, 5.202], [7.979, 6.825, 6.768], [4.714, 2.257, 11.817], [4.821, 6.066, 9.633], [8.693, 5.742, 9.934], [10.348, 5.186, 8.003], [2.502, 0.421, 9.528], [8.18, 7.283, 9.627], [9.706, 1.882, 7.724], [1.57, 1.458, 10.328], [7.236, 8.442, 13.184], [3.64, 9.152, 15.74], [5.014, 4.557, 7.518], [5.193, 0.944, 10.93], [10.426, 5.354, 6.388], [1.465, 5.712, 5.936], [0.903, 2.656, 11.154], [2.068, 9.397, 9.194], [2.702, 5.34, 8.214], [0.206, 3.931, 10.376], [10.083, 3.88, 5.831], [7.516, 4.685, 14.541], [9.359, 0.531, 8.558], [7.016, 2.098, 5.708], [4.957, 0.007, 5.809], [5.346, 5.989, 5.26], [6.513, 0.741, 8.178], [1.21, 9.049, 7.842], [5.143, 7.518, 5.869], [9.977, 2.309, 6.177], [8.986, 8.26, 10.6], [0.3, 9.429, 11.72], [8.23, 6.895, 16.044], [9.336, 6.486, 5.892], [7.905, 10.429, 8.197], [3.86, 0.26, 10.348], [2.366, 6.455, 7.087], [0.948, 1.643, 5.842], [6.009, 10.395, 11.809], [6.085, 1.302, 9.631], [7.331, 5.355, 6.957], [9.017, 4.637, 17.494], [8.602, 1.874, 5.368], [3.833, 3.742, 9.938], [1.222, 7.476, 7.632], [6.362, 3.542, 5.308], [3.753, 7.246, 6.732], [2.174, 0.802, 6.522], [5.686, 6.765, 10.787], [5.979, 4.816, 6.238], [10.334, 9.829, 8.117], [5.356, 10.391, 7.407], [4.13, 4.898, 8.835], [1.809, 9.721, 6.494], [4.571, 7.394, 11.806], [3.761, 3.543, 11.55], [3.577, 0.885, 5.702], [9.435, 0.741, 10.144], [6.595, 5.84, 11.736], [10.314, 7.827, 11.442], [8.545, 7.534, 8.087], [7.513, 5.914, 22.709], [0.396, 2.063, 19.123], [2.261, 7.033, 23.006], [3.822, 7.37, 18.754], [0.771, 4.679, 18.732], [9.263, 1.781, 23.007], [2.318, 2.057, 20.807], [7.511, 8.44, 22.517], [9.122, 1.044, 17.792], [4.011, 4.449, 24.106], [4.003, 3.193, 22.522], [5.761, 8.406, 24.468], [2.261, 1.784, 23.007], [8.731, 7.965, 18.486], [5.763, 7.032, 23.0], [4.01, 9.698, 24.104], [2.264, 5.599, 24.535], [5.435, 6.478, 14.243], [5.09, 2.761, 16.201], [0.508, 8.439, 22.519], [7.495, 8.63, 20.319], [2.286, 6.03, 19.23], [4.028, 3.48, 20.469], [5.764, 5.597, 24.529], [0.509, 3.19, 22.524], [9.419, 9.768, 20.706], [5.765, 0.948, 19.19], [5.762, 1.782, 23.005], [9.262, 3.154, 24.477], [2.259, 8.406, 24.475], [5.761, 0.346, 24.532], [2.262, 0.348, 24.533], [4.011, 0.667, 22.713], [7.511, 3.19, 22.521], [9.136, 1.945, 20.766], [0.612, 3.521, 20.481], [7.372, 3.744, 20.417], [0.598, 8.583, 20.392], [4.056, 8.788, 20.316], [5.734, 7.37, 20.832], [8.65, 2.562, 15.925], [0.511, 9.695, 24.104], [7.512, 9.694, 24.102], [9.262, 0.344, 24.534], [5.671, 5.724, 17.074], [2.288, 7.28, 20.872], [2.27, 9.805, 20.532], [3.45, 3.511, 16.919], [9.277, 7.254, 20.841], [7.512, 0.665, 22.715], [5.577, 6.139, 19.074], [2.349, 0.918, 19.081], [9.261, 8.403, 24.472], [9.466, 5.948, 19.014], [2.113, 2.018, 17.3], [7.513, 4.448, 24.102], [4.066, 2.231, 18.861], [9.26, 5.597, 24.531], [2.746, 5.479, 16.464], [0.512, 4.446, 24.108], [2.294, 4.646, 20.774], [5.76, 3.157, 24.473], [2.986, 6.737, 13.884], [0.512, 0.663, 22.714], [0.514, 5.912, 22.715], [2.26, 3.157, 24.479], [9.264, 7.031, 23.002], [4.003, 8.442, 22.519], [9.367, 4.51, 20.524], [4.011, 5.916, 22.714], [2.634, 3.299, 15.041], [0.676, 7.24, 18.868], [6.116, 8.551, 16.15], [1.761, 4.886, 14.166], [5.74, 9.883, 20.6], [4.004, 10.252, 18.771], [6.272, 0.516, 17.328], [7.477, 5.565, 19.32], [6.968, 2.803, 18.749], [7.704, 10.585, 19.47], [7.693, 8.258, 16.931], [10.503, 1.764, 12.184], [3.87, 4.739, 18.762], [0.072, 4.581, 15.176], [5.054, 0.287, 15.769], [6.496, 0.264, 14.278], [0.473, 10.165, 18.896], [4.074, 4.829, 12.499], [9.473, 0.685, 19.407], [9.995, 6.982, 12.776], [8.55, 0.134, 12.576], [5.746, 2.167, 20.916], [5.59, 4.729, 20.658], [8.53, 9.568, 16.343], [7.823, 6.398, 13.476], [-0.11, 3.082, 16.784], [4.153, 7.178, 16.048], [6.431, 8.081, 18.552], [7.077, 3.909, 16.453]]}, "run_times": ["melt and quench of 2 cells with the learned potential PET-MAD, 64 runs (171 atoms): 2,659 to 7,281 s each on 4 vCPUs (AMD EPYC, Intel Xeon).", "r²SCAN relaxation, 127 runs (171 atoms): 703 to 15,956 s each on 16 vCPUs (AMD EPYC, Intel Xeon).", "HSE06 single point, 4 runs (171 atoms): 905 to 3,491 s each on 16 vCPUs (AMD EPYC, Intel Xeon).", "r²SCAN relaxation, with no result as it passed its time limit: 21,604 s on 16 vCPUs (AMD EPYC)."]}